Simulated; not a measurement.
{"material": "amorphous Ge₂₅Te₇₅", "nominal_atomic_percent": {"Ge": 25.0, "Te": 75.0}, "how_its_cells_were_made": "A learned potential (a NEP) cooled 6 melts of about 100 atoms (starting temperature 1200 K) at 0.7 K/ps, under 0.3 GPa, and another, PET-MAD, annealed them. VASP, in r²SCAN+rVV10 without spin, then relaxed each glass's atoms and volume at 0 K. The melts were cooled under a load, which was chosen to bring six trial glasses near their measured densities. So fast a quench leaves more disorder than a real glass has, and the composition may really crystallise or unmix.", "cell": "Number 1 of 6. One cell's values scatter about the glass's.", "atoms_in_the_cell": {"Ge": 25, "Te": 75}, "structure": {"method": "A learned potential's quench, last relaxed in r²SCAN+rVV10 by our DFT code.", "cubic_cell_side_angstrom": 15.139, "positions_angstrom": {"Ge": [[5.66, 8.58, 1.3], [13.68, 5.26, 8.05], [12.23, 8.2, 5.99], [3.9, 9.75, 8.21], [0.45, 12.23, 7.11], [2.45, 10.83, 0.23], [10.17, 4.88, 7.45], [14.37, 1.19, 7.32], [3.92, 13.18, 12.79], [7.02, 14.67, 8.38], [1.63, 13.05, 3.26], [8.03, 13.69, 11.9], [12.54, 1.81, 12.41], [5.48, 12.99, 9.24], [0.25, 4.47, 1.17], [9.05, 14.39, 2.65], [13.54, 8.15, 13.19], [15.13, 11.46, 15.12], [10.53, 15.03, 6.79], [6.22, 1.13, 2.72], [9.24, 9.01, 14.63], [7.07, 5.16, 15.01], [15.08, 8.97, 9.63], [8.81, 9.47, 3.26], [3.92, 3.48, 1.83]], "Te": [[5.08, 1.79, 13.71], [8.34, 0.67, 10.33], [11.35, 5.8, 5.26], [10.0, 7.55, 1.77], [11.64, 2.77, 8.33], [6.17, 14.13, 13.83], [10.77, 7.45, 12.94], [7.07, 10.75, 1.73], [14.68, 7.85, 7.19], [10.41, 12.48, 1.37], [6.71, 4.81, 11.23], [1.92, 14.46, 13.9], [2.92, 8.4, 1.22], [2.48, 0.07, 4.46], [10.66, 6.64, 9.3], [14.26, 2.61, 4.13], [11.55, 2.62, 4.59], [0.1, 7.47, 3.92], [1.36, 11.06, 4.92], [3.66, 10.55, 13.07], [2.06, 4.74, 3.07], [12.39, 5.1, 14.39], [13.06, 9.93, 0.06], [2.47, 3.28, 9.31], [4.99, 11.77, 6.99], [14.23, 5.49, 10.72], [14.52, 2.01, 1.32], [0.65, 3.68, 7.17], [9.54, 9.55, 11.36], [2.15, 7.63, 13.69], [10.95, 0.79, 14.21], [10.64, 13.58, 9.1], [13.44, 10.11, 11.32], [6.04, 5.53, 6.98], [1.46, 7.09, 10.68], [1.55, 14.75, 7.08], [3.85, 0.83, 1.52], [8.64, 12.98, 7.04], [5.83, 3.56, 3.62], [1.73, 10.96, 9.23], [10.67, 3.35, 0.47], [7.13, 14.68, 4.59], [15.05, 2.03, 13.35], [10.52, 11.35, 3.99], [8.55, 4.0, 13.19], [4.12, 9.58, 4.27], [12.55, 13.59, 5.66], [12.78, 14.68, 11.06], [10.25, 13.0, 12.98], [3.75, 12.4, 1.88], [7.92, 3.5, 7.19], [5.0, 8.64, 10.24], [6.8, 7.68, 14.18], [8.12, 1.06, 0.94], [10.31, 9.76, 6.92], [5.13, 2.47, 11.04], [14.59, 13.24, 1.82], [13.65, 6.29, 1.74], [11.48, 3.83, 11.0], [5.56, 1.0, 6.88], [11.48, 0.14, 3.2], [8.15, 8.51, 5.6], [8.02, 7.78, 9.76], [4.43, 4.67, 14.65], [8.17, 5.37, 2.32], [3.99, 5.61, 9.0], [5.84, 7.3, 3.6], [3.41, 7.92, 6.4], [6.9, 11.56, 10.86], [13.06, 12.15, 8.11], [13.07, 9.3, 3.8], [0.17, 12.61, 12.78], [3.51, 14.17, 10.42], [15.11, 0.44, 9.83], [1.09, 4.71, 13.8]]}}, "density": {"method": "The volume that VASP's r²SCAN+rVV10 gave after the learned potential's quench.", "known_error": "It was about 4% under the measured density in 32 chalcogenide glasses and films.", "g_per_cm3": 5.45}, "thermal_conductivity": {"method": "Calculated by the harmonic theory of Allen and Feldman, in r²SCAN+rVV10 without spin, by our plane-wave PAW DFT code. That relaxed the cell's atoms again at its volume, to 0.003 eV/Å, and found its force constants by perturbation theory, at 300 eV and Γ. They were interpolated to 4×4×4 wavevectors. The long-ranged forces of the Born charges are left out in this cell, and the levels there are smeared by 0.05 eV. A mode's diffusivity sums its couplings to the others by the heat flux, and we gave that sum's delta function a Gaussian's standard deviation of 0.27 meV, which is four spacings of the lower half of the modes. The modes have Bose–Einstein statistics, and the structure is frozen at every temperature. Anharmonicity, the long free paths of sound waves, any electrons' heat and a film's interfaces are left out.", "known_error": "It usually reads low, and it failed its check on changes. For about 35 chalcogenide glasses and films at room temperature, it gave a median of about 0.75 of the measured value, and 0.6 to 1.15 for eight in ten. Most bulk selenides read about 0.7, as did Ge₂Sb₂Te₅, the best-measured film, while one laboratory's films and two Te-rich glasses mostly read high. It followed the changes among bulk Ge–Ga–Se glasses, but among like tellurides it did worse than assuming none. Other temperatures are unchecked, and many such glasses soften or crystallise below 600 K.", "at_300_k_w_per_m_k": 0.137, "along_x_y_and_z_at_300_k_w_per_m_k": [0.147, 0.136, 0.128], "by_temperature_w_per_m_k": {"100 K": 0.13, "150 K": 0.134, "200 K": 0.136, "250 K": 0.137, "300 K": 0.137, "400 K": 0.138, "500 K": 0.138, "600 K": 0.138}, "notes_on_the_results": {"cautions": ["Its response to a field was very uneven, or off by over 10% by the program's estimate, so it was run again without the field."]}}, "run_times": ["r²SCAN+rVV10 relaxation, perturbation theory with a field and Allen–Feldman sums in our DFT code (100 atoms): 2,980 s on 16 vCPUs (AMD EPYC).", "r²SCAN+rVV10 relaxation, perturbation theory and Allen–Feldman sums in our DFT code (100 atoms): 3,665 s on 16 vCPUs (AMD EPYC)."]}